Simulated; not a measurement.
{"subject": "Diffusion of one W adatom at a close-packed step of Ta(110)", "series": ["Adatoms at a close-packed step of Ta(110), in which the adatom changes", "W adatoms at a close-packed step of metals' bcc (110) faces, in which the substrate's metal changes"], "substrate": "The cell has Ta₈₀ and one adatom, in 11.37 × 12.28 Å at 90°, and is 25.1 Å high. It was cut from the bcc crystal (a = 3.281 Å in PBEsol), with close-packed rows along x, and its lowest 40 atoms are held. The slab is the vicinal (5 4 1) face, whose straight steps have no kinks and lie only four or five rows apart. The clean slab was relaxed in each semilocal method, also from one random shake, which found nothing lower by over 0.02 eV. No other reconstruction was tried, whatever the real face does.", "method": {"PBEsol": "Plane-wave PAW in the DFT code, with a cutoff of 420 eV (the middle of a smooth one), 3 × 3 k-points centred on Γ, Gaussian smearing of 0.15 eV extrapolated to zero, and a dipole correction. Sites and saddles were run without spin, unless a test of each found a lower magnetic state. Each site and saddle is converged to 0.03 eV/Å on DFT's own forces, and each saddle's DFT curvature along its path is negative or nearly zero, unless a doubt says otherwise. Forces had an SCF tolerance of 1e-6 eV an atom, which is looser than the default. Each energy had the default, and the program's search for lower electronic states. In a magnetic slab that search keeps the order of the slab's moments.", "r²SCAN+rVV10": "Converged in the same way at its own lattice constant (+0.4%), with a cutoff of 450 eV. Its points began at PBEsol's, and it had no search of its own for other sites or paths.", "RPBE": "Converged in the same way at its own lattice constant (+1.8%), with a cutoff of 420 eV. Its points began at PBEsol's, and it had no search of its own for other sites or paths.", "search": "The learned potential PET-MAD-S v1.6.0 and then PET-OMAD-S v1.0.0, corrected to this case's 39 PBEsol points, proposed the structures. From 26 unlike places it found 4 sites and traced 3 paths between sites, and 2 exchanges with one surface atom, of which DFT followed the lowest if it came within about 0.6 eV of the hops. Every energy here is DFT's, but which sites a saddle joins, and the stability of each point in other directions, rest on that corrected potential.", "left_out": "The energies have no zero-point or thermal part, and no spin–orbit coupling. The cell is neutral, and the surface has no defects but those named."}, "known_errors": ["Against 5 measured barriers along steps, r²SCAN+rVV10's median error is 35% (0.27 eV), and against 10 measured Ehrlich–Schwoebel barriers it is 0.15 eV (120% of their mean size), with 0.68 eV the worst. PBEsol's are 39% and 136%, and RPBE's 30% and 98%. Always guessing the median measured value would err by 18% and 0.05 eV (44%), so both miss our marks. It was noticed afterwards that one measured descent probably counts from a trap at the step's brink. Counted so, r²SCAN+rVV10's median error falls to 0.10 eV (85%), which still misses. Real steps have kinks, at which descent can be easier. On flat faces, mostly of metals, r²SCAN+rVV10's barriers have a median error of 26% against 87 measurements, which misses our mark of 20%.", "Against 26 measured adsorption energies of metal atoms, nearly all on metals, r²SCAN+rVV10's median error is 26% (0.53 eV; always guessing the measured median gives 15%), and it binds too strongly in 21. That misses our mark of 10%.", "A harder search from other starts, begun on another potential, was made for 7 random cases of this sort (1 slower one had not ended, and may do worse). It changed none of 27 barriers by over 0.03 eV, and 1 more had a value in only one of the searches. Rearranged structures are only met by chance, and it met one over 0.1 eV below the usual search's lowest in none of those cases.", "In 4 random cases at steps, one more layer with a finer k-mesh and more vacuum changed barriers by a mean of 0.02 eV (4% of their mean size) and at most 0.05 eV, and adsorption energies by a mean of 0.01 eV (1% or less of their mean size) and at most 0.01 eV. It changed one case's Ehrlich–Schwoebel barriers by more, from +0.09 to -0.06 eV by a hop, and from -0.07 to -0.16 by exchange. Wider terraces weren't tried. "], "meanings": "An adsorption energy is from the clean slab and the free atom, and is negative where the atom binds. The terrace's hop runs along the step, between the first and second rows behind the edge's own. A barrier for descending counts from the lowest site at the brink, or from the terrace's if the brink has none. An Ehrlich–Schwoebel barrier is the descent's saddle less that of the terrace's hop. In an exchange the adatom takes the place of an atom of the edge, and pushes it out to the step's foot. Exchange on the terrace and along the foot isn't covered, though on some (100) faces it is the terrace's easier move.", "doubts": ["Some of these results are doubtful; see the notes after them."], "energies_eV": {"barrier for hopping on the terrace": {"PBEsol": 0.735, "r²SCAN+rVV10": 0.744, "RPBE": 0.717}, "barrier for hopping along the step's foot": {"PBEsol": 0.682, "r²SCAN+rVV10": 0.694, "RPBE": 0.663}, "barrier for descending by a hop": {"PBEsol": 2.482, "r²SCAN+rVV10": 2.467, "RPBE": 2.334}, "barrier for descending by exchange": {"PBEsol": 0.295, "r²SCAN+rVV10": 0.238, "RPBE": 0.336}, "adsorption energy at the step's foot": {"PBEsol": -8.283, "r²SCAN+rVV10": -7.547, "RPBE": -6.955}}, "agreement_between_methods": ["The barrier for hopping along the step's foot spans 0.031 eV among these 3 methods, or 5% of their mean size.", "The adsorption energy at the step's foot spans 1.328 eV among these 3 methods, or 17% of their mean size.", "Of descent by a hop and descent by exchange, descent by exchange is lower in PBEsol, r²SCAN+rVV10 and RPBE.", "They agree on the sign of each energy that more than one of them gives."], "rates_per_second": {"about": "At 25, 100, 250 and 400 °C, for crossing one copy of that saddle from the site that its barrier counts from, by transition-state theory with no tunnelling or recrossing. Every method takes PBEsol's prefactors, which treat the adatom alone, on a held slab, as a quantum harmonic oscillator. The prefactors haven't been checked against measurements, and an error of 0.1 eV in a barrier changes a rate 49-fold at 25 °C and 5.6-fold at 400 °C.", "hopping on the terrace": {"prefactor": "2.0e12, 2.0e12, 2.0e12, 2.0e12 (from vibrations of 2.0, 3.3 and 4.9 THz at the site, and 3.2 and 5.2 THz across the saddle)", "PBEsol": "7.4e-1, 2.3e2, 1.6e5, 6.1e6", "r²SCAN+rVV10": "5.2e-1, 1.7e2, 1.3e5, 5.2e6", "RPBE": "1.5e0, 4.0e2, 2.4e5, 8.4e6", "fastest_over_slowest": "2.9, 2.3, 1.8, 1.6"}, "hopping along the step's foot": {"prefactor": "1.8e12, 1.8e12, 1.8e12, 1.8e12 (from vibrations of 2.0, 2.7 and 4.8 THz at the site, and 3.0 and 4.9 THz across the saddle)", "PBEsol": "5.2e0, 1.1e3, 4.8e5, 1.4e7", "r²SCAN+rVV10": "3.3e0, 7.5e2, 3.6e5, 1.1e7", "RPBE": "1.1e1, 2.0e3, 7.3e5, 1.9e7", "fastest_over_slowest": "3.3, 2.6, 2, 1.7"}, "descending by a hop": {"prefactor": "2.4e12, 2.3e12, 2.3e12, 2.3e12 (from vibrations of 2.1, 3.3 and 5.0 THz at the site, and 3.1 and 4.9 THz across the saddle)", "PBEsol": "2.6e-30, 7.1e-22, 2.9e-12, 6.1e-7", "r²SCAN+rVV10": "4.7e-30, 1.1e-21, 4.0e-12, 7.9e-7", "RPBE": "8.3e-28, 7.0e-20, 7.7e-11, 7.8e-6", "fastest_over_slowest": "3.2e2, 1.0e2, 27, 13"}, "descending by exchange": {"prefactor": "2.0e12, 2.0e12, 2.0e12, 2.0e12 (assumed to be that for hopping on the terrace, so these rates may be tenfold off or more)", "PBEsol": "2.0e7, 2.0e8, 2.8e9, 1.2e10", "r²SCAN+rVV10": "1.9e8, 1.2e9, 9.9e9, 3.2e10", "RPBE": "4.1e6, 5.7e7, 1.1e9, 6.0e9", "fastest_over_slowest": "45, 21, 8.8, 5.4"}}, "sites_and_saddles_in_PBEsol": {"terrace site": {"nearest_neighbours_A": "1 Ta at 2.47, 1 Ta at 2.49, 1 Ta at 2.75, 1 Ta at 2.79", "distance_beyond_the_edge's_row_A": -3.91, "height_over_the_edge's_row_A": 1.77, "most_displaced_atom_of_the_slab": "Ta, by 0.20 Å", "adatom's_Bader_charge_e": -0.59, "adatom's_Hirshfeld_moment_muB": 0.0, "change_in_the_work_function_eV": -0.22, "atoms_around_the_adatom_A": "W 0.00 0.00 0.00; Ta 1.02 1.06 -1.98; Ta -1.00 -1.76 -1.45; Ta -1.85 0.99 -1.77; Ta 1.85 -1.62 -1.31; Ta 0.00 -0.74 -3.91"}, "saddle on the terrace": {"energy_over_the_terrace_site_eV": 0.735, "nearest_neighbours_A": "1 Ta at 2.42, 1 Ta at 2.44", "distance_beyond_the_edge's_row_A": -3.87, "height_over_the_edge's_row_A": 1.89, "most_displaced_atom_of_the_slab": "Ta, by 0.30 Å", "adatom's_Bader_charge_e": -0.51, "adatom's_Hirshfeld_moment_muB": 0.0, "change_in_the_work_function_eV": -0.21, "adatom's_rough_share_of_the_motion_along_the_path": 0.93, "atoms_around_the_adatom_A": "W 0.00 0.00 0.00; Ta -0.50 1.09 -2.11; Ta 0.54 -1.77 -1.59; Ta -2.24 -1.53 -1.43; Ta 2.28 0.90 -1.88; Ta -3.33 1.03 -2.00; Ta 3.37 -1.67 -1.51"}, "site at the brink": {"energy_over_the_terrace_site_eV": -0.143, "nearest_neighbours_A": "1 Ta at 2.41, 1 Ta at 2.51, 1 Ta at 2.74, 1 Ta at 2.76", "distance_beyond_the_edge's_row_A": -1.12, "height_over_the_edge's_row_A": 1.7, "most_displaced_atom_of_the_slab": "Ta, by 0.27 Å", "adatom's_Bader_charge_e": -0.58, "adatom's_Hirshfeld_moment_muB": 0.0, "change_in_the_work_function_eV": -0.14, "atoms_around_the_adatom_A": "W 0.00 0.00 0.00; Ta -0.90 -1.68 -1.47; Ta 1.02 1.19 -1.96; Ta 1.96 -1.38 -1.33; Ta -1.84 1.08 -1.76; Ta 0.05 -0.66 -3.88"}, "saddle of the descent by a hop": {"energy_over_the_terrace_site_eV": 2.339, "nearest_neighbours_A": "1 Ta at 2.37, 1 Ta at 2.39", "distance_beyond_the_edge's_row_A": 0.79, "height_over_the_edge's_row_A": 1.58, "most_displaced_atom_of_the_slab": "Ta, by 0.14 Å", "adatom's_Bader_charge_e": -0.36, "adatom's_Hirshfeld_moment_muB": 0.0, "change_in_the_work_function_eV": -0.07, "adatom's_rough_share_of_the_motion_along_the_path": 0.84, "atoms_around_the_adatom_A": "W 0.00 0.00 0.00; Ta 1.51 0.53 -1.74; Ta -1.53 0.51 -1.77; Ta 0.34 -1.45 -3.35; Ta 0.35 3.04 -2.02; Ta -0.49 1.28 -4.06"}, "saddle of the descent by exchange": {"energy_over_the_terrace_site_eV": 0.152, "nearest_neighbours_A": "1 Ta at 2.42, 1 Ta at 2.56, 1 Ta at 2.62, 1 Ta at 2.66", "distance_beyond_the_edge's_row_A": -0.87, "height_over_the_edge's_row_A": 1.21, "most_displaced_atom_of_the_slab": "Ta, by 1.14 Å, with its neighbours 1 W at 2.42, 1 Ta at 2.57, 1 Ta at 2.76, 1 Ta at 2.95 Å", "adatom's_Bader_charge_e": -0.69, "adatom's_Hirshfeld_moment_muB": 0.0, "change_in_the_work_function_eV": -0.14, "adatom's_rough_share_of_the_motion_along_the_path": 0.17, "atoms_around_the_adatom_A": "W 0.00 0.00 0.00; Ta -0.49 -2.21 -0.86; Ta 1.38 1.64 -1.40; Ta -1.58 1.52 -1.45; Ta 2.24 -1.08 -0.94; Ta 0.30 -0.35 -3.13; Ta -3.22 -0.94 -1.04"}, "site at the step's foot": {"nearest_neighbours_A": "1 Ta at 2.45, 1 Ta at 2.66, 1 Ta at 2.69, 1 Ta at 2.80", "distance_beyond_the_edge's_row_A": 2.5, "height_over_the_edge's_row_A": -0.28, "most_displaced_atom_of_the_slab": "Ta, by 0.21 Å", "adatom's_Bader_charge_e": -0.68, "adatom's_Hirshfeld_moment_muB": 0.0, "change_in_the_work_function_eV": 0.03, "atoms_around_the_adatom_A": "W 0.00 0.00 0.00; Ta 0.93 0.69 -2.16; Ta -0.89 2.51 -0.11; Ta -0.95 -2.01 -1.51; Ta -1.97 0.63 -1.89; Ta 1.89 2.35 -0.20; Ta 1.87 -1.95 -1.48"}, "saddle along the step's foot": {"energy_over_the_terrace_site_eV": -0.621, "nearest_neighbours_A": "1 Ta at 2.42, 1 Ta at 2.59, 1 Ta at 2.61", "distance_beyond_the_edge's_row_A": 2.54, "height_over_the_edge's_row_A": -0.24, "most_displaced_atom_of_the_slab": "Ta, by 0.26 Å", "adatom's_Bader_charge_e": -0.64, "adatom's_Hirshfeld_moment_muB": 0.0, "change_in_the_work_function_eV": 0.02, "adatom's_rough_share_of_the_motion_along_the_path": 0.88, "atoms_around_the_adatom_A": "W 0.00 0.00 0.00; Ta -0.44 0.75 -2.26; Ta 0.61 2.51 -0.18; Ta 0.62 -1.99 -1.58; Ta 2.36 0.63 -1.91; Ta -2.18 -1.93 -1.51; Ta -2.17 2.50 -0.21; Ta -3.28 0.68 -2.01"}}, "clean_surface": {"work_function_eV": {"PBEsol": 4.48, "r²SCAN+rVV10": 4.53, "RPBE": 4.24}, "largest_Hirshfeld_moment_of_an_atom_muB": {"PBEsol": 0.0, "r²SCAN+rVV10": 0.38, "RPBE": 0.0}}, "free_atom": {"moment_muB": {"PBEsol": 6.0, "r²SCAN+rVV10": 6.0, "RPBE": 6.0}, "note": "Each is that method's lowest state, while the real atom has 4 unpaired electrons (by ASE's table)."}, "notes_on_the_results": {"doubts": ["For the terrace site and site at the brink, the program warned in r²SCAN+rVV10 that it couldn't confirm the electronic state as the lowest.", "The clean slab is magnetic in r²SCAN+rVV10 (up to 0.38 μB on an atom), but not in PBEsol and RPBE. That magnetism may be an error of the functional, which its values then carry."]}, "run_times": ["r²SCAN+rVV10 relaxation of a bulk metal in the DFT code (1 atoms): 12 s on 8 vCPUs (AMD EPYC).", "r²SCAN+rVV10 relaxation of a clean slab (80 atoms): 391 s on one H100.", "PBEsol relaxation of a bulk metal in the DFT code (1 atoms): 8 s on 8 vCPUs (AMD EPYC).", "PBEsol relaxation of a clean slab, 2 runs (80 atoms): 20 to 40 s each on one H100.", "search for sites and paths on the learned potential PET-MAD-S v1.6.0 (81 atoms): 255 s on 8 vCPUs (AMD EPYC).", "PBEsol single points that steer the search in the DFT code, 6 runs (81 atoms): 17 to 33 s each on one H100.", "search for sites and paths on the learned potential PET-OMAD-S v1.0.0, corrected to the DFT points so far, 3 runs (81 atoms): 164 to 354 s each on 8 vCPUs (AMD EPYC).", "PBEsol points that settle a minimum, and its search for lower states, in the DFT code, 3 runs (81 atoms): 53 to 70 s each on one H100.", "PBEsol points that settle a saddle, and its search for lower states, in the DFT code, 5 runs (81 atoms): 50 to 90 s each on one H100.", "PBEsol single point of a clean slab, with the search for lower states, in the DFT code (80 atoms): 34 s on one H100.", "PBEsol states of a free atom in the DFT code (1 atoms): 13 s on 8 vCPUs (AMD EPYC).", "PBEsol single points for the adatom's vibrations in the DFT code, 6 runs (81 atoms): 27 to 44 s each on one H100.", "r²SCAN+rVV10 single point of a clean slab, with the search for lower states, in the DFT code (80 atoms): 180 s on one H100.", "r²SCAN+rVV10 states of a free atom in the DFT code (1 atoms): 31 s on 8 vCPUs (AMD EPYC).", "r²SCAN+rVV10 points that settle a minimum, and its search for lower states, in the DFT code, 3 runs (81 atoms): 221 to 278 s each on one H100.", "r²SCAN+rVV10 points that settle a saddle, and its search for lower states, in the DFT code, 5 runs (81 atoms): 174 to 252 s each on one H100.", "RPBE relaxation of a bulk metal in the DFT code (1 atoms): 9 s on 8 vCPUs (AMD EPYC).", "RPBE relaxation of a clean slab, 2 runs (80 atoms): 24 to 44 s each on one H100.", "RPBE single point of a clean slab, with the search for lower states, in the DFT code (80 atoms): 39 s on one H100.", "RPBE states of a free atom in the DFT code (1 atoms): 13 s on 8 vCPUs (AMD EPYC).", "RPBE points that settle a minimum, and its search for lower states, in the DFT code, 3 runs (81 atoms): 50 to 67 s each on one H100.", "RPBE points that settle a saddle, and its search for lower states, in the DFT code, 5 runs (81 atoms): 62 to 81 s each on one H100."]}